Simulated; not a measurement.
{"formula": "K5OIBr2", "space_group": "Immm", "property": "relaxed structure and formation energy", "method": {"name": "r²SCAN+rVV10", "program": "dft"}, "notes": ["A learned potential took the relaxation's first steps, and DFT finished it. No distortion of lower symmetry was looked for, except any that an order of spins or orbitals brings, so the crystal may be unstable against one.", "The values with spin–orbit coupling rest on a further run, with no atom moved. All the others leave it out.", "The hull is built from a list of measured and predicted phases of these elements, in the same method. Most of those were relaxed by a learned potential and then loosely by DFT, which in a few left the potential's cell as it was.", "A label such as K1 counts that element's sites, in the structure's order.", "The formation energy is relative to bcc K, O₂ molecules, solid I₂ and solid Br₂.", "Our list of phases has no other structure of this formula, so none was compared.", "The gap in r²SCAN+rVV10 is typically 20 to 30% too narrow, by our tests."], "structure": {"cell": {"a": 5.093, "b": 7.579, "c": 15.389}, "sites": [["K", "2a", 0, 0, 0], ["K", "8l", 0, 0.269, 0.3776], ["O", "2b", 0, 0.5, 0.5], ["I", "2d", 0.5, 0, 0.5], ["Br", "4i", 0, 0, 0.2117]], "relaxed_in": "r²SCAN+rVV10", "before_relaxation": {"source": "a calculated one from the Alexandria database", "space_group": "Immm", "cell": {"a": 5.226, "b": 7.854, "c": 15.663}, "sites": [["K", "2a", 0, 0, 0], ["K", "8l", 0, 0.272, 0.3776], ["O", "2b", 0, 0.5, 0.5], ["I", "2d", 0.5, 0, 0.5], ["Br", "4i", 0, 0, 0.2129]]}}, "values": {"formation_energy_eV_per_atom": -1.674, "energy_above_hull_meV_per_atom": 6, "cohesive_energy_eV_per_atom": 2.99, "band_gap_eV": 1.68, "gap_is_direct": true, "least_direct_gap_eV": 1.68, "density_g_per_cm3": 2.79, "volume_Å3_per_atom": 33.0, "magnetic_order": "none", "formation_energy_with_spin_orbit_eV_per_atom": -1.669, "band_gap_with_spin_orbit_eV": 1.68, "least_direct_gap_with_spin_orbit_eV": 1.68, "dimensions_of_bonding": 3, "is_polar": false, "nearest_neighbours_Å": {"K–O": 2.55, "K–Br": 3.26, "K–I": 3.77}, "neighbours": {"K1": "2 O at 2.55 Å (180° apart), 2 Br at 3.26 Å, 8 K at 3.62 Å and 2 I at 3.79 Å [KO₂Br₂I₂ octahedron]", "K2": "1 O at 2.57 Å, 3 Br (1 at 3.27 and 2 at 3.38 Å), 4 K (1 at 3.50, 2 at 3.62 and 1 at 3.77 Å) and 2 I at 3.77 Å [KOBr₃I₂ octahedron, angles 85 to 98°]", "O": "6 K (2 at 2.55 and 4 at 2.57 Å)", "I": "10 K (8 at 3.77 and 2 at 3.79 Å)", "Br": "7 K (1 at 3.26, 2 at 3.27 and 4 at 3.38 Å)"}, "lowest_mixture_of_other_formulas": [{"formula": "K6OBr4", "space_group": "R-3c", "share_of_atoms": 0.611, "formation_energy_eV_per_atom": -1.779, "structure_is_by_analogy": true}, {"formula": "K4OI2", "space_group": "I4/mmm", "share_of_atoms": 0.389, "formation_energy_eV_per_atom": -1.526, "structure_is_from": "the Materials Project"}], "energy_above_that_mixture_meV_per_atom": 6}, "notes_on_the_results": {"notes": ["No moments survive from a start with parallel spins.", "The band gap is direct, at Γ."], "on_the_method": {"known_error": "On compounds with a large volume per atom in our tests, it missed measured formation enthalpies by 0.06 eV per atom and volumes by 1.7% on average. Its competing phases and elements may have used any of our builds. Put on one zero, their energies agreed within 0.13 meV per atom in nine of ten, but about one magnetic run in fifty ended in another state."}}, "run_times": {"relaxation_and_ground_state": ["The learned potential PET-MAD, first guess at the structure, which DFT may not use (9 atoms): 10 s on 4 vCPUs (AMD EPYC).", "r²SCAN+rVV10 single point, 3 runs (9 atoms): from 9 s (24 k-points) to 23 s (45 k-points, spin-polarised) on 4 vCPUs (Intel Xeon), summing to 50 s.", "r²SCAN+rVV10 relaxation (9 atoms, 45 k-points, 5 steps): 20 s on 4 vCPUs (Intel Xeon).", "r²SCAN+rVV10 single point with band energies, 2 runs (9 atoms, 45 k-points): 12 s (bands at 4 k-points) and 18 s (bands at 42 k-points) on 4 vCPUs (Intel Xeon).", "r²SCAN+rVV10+SOC single point with band energies (9 atoms, 24 k-points, bands at 9 k-points): 5 s on 16 vCPUs (AMD EPYC).", "Together these used 8.7 vCPU-minutes."]}}